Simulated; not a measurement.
{"formula": "Sr3MnN3", "space_group": "P6_3/m", "property": "plasma frequency and Fermi velocity", "method": {"name": "r²SCAN", "program": "The DFT code and BoltzTraP2 26.3.1", "known_error": "In our tests on 28 metals, its plasma frequencies missed the measured ones by 13% in the median and were mostly too high, most of all in the magnets Fe and FeSn, at 1.7 and 2.6 times the measured."}, "notes": ["BoltzTraP2 interpolated the bands from 1764 irreducible k-points. The sums over the Fermi surface are at 300 K, without spin–orbit coupling. The plasma frequency is Drude's, unscreened. All electrons are taken to have one mean free path λ, which isn't calculated. Correlations that make electrons heavier are left out.", "These are the figures of the magnetic order that is given, and can change much with that order.", "The remaining notes are on the crystal's structure and ground state.", "r²SCAN can give a metal moments that are too large, or that the real one lacks, and can choose the wrong order."], "caution": "Some of these results are doubtful; see the notes after them.", "values": {"plasma_frequency_eV": 1.54, "rms_fermi_velocity_1e5_m_per_s": 1.93, "resistivity_times_mean_free_path_1e-16_ohm_m2": 43.1, "lowest_plasma_frequency_eV": 0.42, "highest_plasma_frequency_eV": 2.6, "resistivity_times_mean_free_path_along_best_axis_1e-16_ohm_m2": 15.3, "resistivity_times_mean_free_path_along_worst_axis_1e-16_ohm_m2": 477, "spin_polarisation_of_current_percent": 100}, "structure": {"cell": {"a": 7.634, "c": 5.274}, "sites": [["Sr", "6h", 0.3635, 0.0889, 0.25], ["Mn", "2c", "1/3", "2/3", 0.25], ["N", "6h", 0.1203, 0.6942, 0.25]], "relaxed_in": "r²SCAN", "starting_structure": "a calculated one from the Materials Project"}, "ground_state": {"method": "r²SCAN", "program": "dft", "energy_above_hull_meV_per_atom": 0, "magnetic_order": "ferromagnetic"}, "notes_on_the_results": {"notes": ["The plasma frequency is 0.42 eV in the ab plane and 2.60 along c, with a root mean square of 1.54.", "The resistivity times λ is 477 × 10⁻¹⁶ Ω m² in the ab plane and 15.3 along c, with a harmonic mean of 43.1.", "The mean plasma frequency is 1.54 eV for the majority spin and 0.02 eV for the minority spin, which add in squares. In these sums the two spins have 0.46 and 0.00 states per eV and atom. With one relaxation time, the current's spin polarisation is 100%, in favour of the majority spin.", "Its free electrons move almost only along one direction. Such a metal often opens a gap by a Peierls distortion, which needs a larger cell or less symmetry than the relaxation allows.", "The remaining notes are on the crystal's structure and ground state.", "Learned potentials relaxed some other structures of this formula and put them higher, and DFT didn't calculate them, so one may still be lower.", "Without a U, r²SCAN may turn an insulating nitride with moments into a metal: in our tests HSE06 opened a gap of over 0.3 eV in 12 of 40 such metals."]}, "run_times": {"this_property": ["r²SCAN single point with band energies, 11 runs (14 atoms, 320 k-points, spin-polarised): from 32 s (bands at 98 k-points) to 2.2 min (bands at 588 k-points) on 16 vCPUs, summing to 14 min.", "BoltzTraP2, band interpolation and Boltzmann transport, 5 runs (14 atoms, 7 bands): from 2 s (40 irreducible k-points) to 17 s (1,764 irreducible k-points) on 4 vCPUs (Intel Xeon), summing to 27 s.", "Together these used 3.7 vCPU-hours."]}}